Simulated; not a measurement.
{"formula": "MgV4O10", "space_group": "P-1", "property": "electric field gradients and quadrupole couplings", "method": {"name": "r²SCAN+U (U = 1 eV on V)", "program": "dft", "known_error": "In our tests on 74 crystals, none a known magnet or with a U, 83 quadrupole couplings lay typically 10% from the measured ones, but small ones can be far off, and in four salts with nearly degenerate d orbitals Fe's Mössbauer splittings were mostly 1.6 to 3 times too large."}, "notes": ["The gradients are for atoms at rest. Vzz is the tensor's principal value of largest size. A coupling is the size of eQVzz/h, for the isotope's tabulated quadrupole moment Q (Stone, IAEA, INDC(NDS)-0833, 2021). A site's number counts its element's sites in the structure's order.", "The gradients are those of the magnetic state, whose order, uneven filling of the orbitals or slight distortion can give a site a gradient or an asymmetry that the structure's symmetry forbids. Where it makes a site's atoms differ, the largest is given. An NQR line leaves out the hyperfine field of that order, which would split it.", "The remaining notes are on the crystal's structure and ground state.", "r²SCAN+U can choose the wrong magnetic order, or give one to a crystal that really has none.", "A U can give moments to a compound with one d electron that really has none, as it does the metal SrVO₃, and VO₂, whose ions really pair."], "caution": "Some of these results are doubtful; see the notes after them.", "structure": {"cell": {"a": 4.946, "b": 5.268, "c": 7.766, "alpha": 101.8, "beta": 108.23, "gamma": 99.89}, "sites": [["Mg", "1a", 0, 0, 0], ["V", "2i", 0.1553, 0.5965, 0.2072], ["V", "2i", 0.3328, 0.7756, 0.6814], ["O", "2i", 0.057, 0.7481, 0.7789], ["O", "2i", 0.1462, 0.354, 0.9536], ["O", "2i", 0.1866, 0.7742, 0.4499], ["O", "2i", 0.388, 0.9419, 0.1872], ["O", "2i", 0.4772, 0.5123, 0.6943]], "relaxed_in": "r²SCAN+U (U = 1 eV on V)", "starting_structure": "a calculated one from the Materials Project"}, "values": {"sites": {"Mg": {"Vzz_1e21_V_per_m2": 1.16, "asymmetry": 0.98, "isotope": "25Mg", "quadrupole_coupling_size_MHz": 5.58, "highest_NQR_line_MHz": 1.48}, "V1": {"Vzz_1e21_V_per_m2": -1.35, "asymmetry": 0.95, "Vzz_axis": "at 83° to its shortest bond (to O)", "isotope": "51V", "quadrupole_coupling_size_MHz": 1.7, "highest_NQR_line_MHz": 0.33}, "V2": {"Vzz_1e21_V_per_m2": 1.48, "asymmetry": 0.4, "Vzz_axis": "at 17° to its shortest bond (to O)", "isotope": "51V", "quadrupole_coupling_size_MHz": 1.86, "highest_NQR_line_MHz": 0.393}, "O1": {"Vzz_1e21_V_per_m2": 3.81, "asymmetry": 0.71, "isotope": "17O", "quadrupole_coupling_size_MHz": 2.36, "highest_NQR_line_MHz": 0.654}, "O2": {"Vzz_1e21_V_per_m2": 1.56, "asymmetry": 0.78, "isotope": "17O", "quadrupole_coupling_size_MHz": 0.966, "highest_NQR_line_MHz": 0.265}, "O3": {"Vzz_1e21_V_per_m2": 3.44, "asymmetry": 0.31, "isotope": "17O", "quadrupole_coupling_size_MHz": 2.13, "highest_NQR_line_MHz": 0.628}, "O4": {"Vzz_1e21_V_per_m2": 3.72, "asymmetry": 0.32, "isotope": "17O", "quadrupole_coupling_size_MHz": 2.3, "highest_NQR_line_MHz": 0.677}, "O5": {"Vzz_1e21_V_per_m2": 2.99, "asymmetry": 0.14, "isotope": "17O", "quadrupole_coupling_size_MHz": 1.85, "highest_NQR_line_MHz": 0.552}}}, "ground_state": {"method": "r²SCAN+U", "program": "dft", "energy_above_hull_meV_per_atom": 17, "magnetic_order": "ferromagnetic", "kind_of_order_is_decided_in_this_method": false}, "notes_on_the_results": {"notes": ["By Löwdin's projections, V1's d orbitals hold 3.15 electrons, and dxy + dx²−y² − (dxz + dyz)/2 − dz² is −0.24, with z along the axis of Vzz; V2's d orbitals hold 3.21 electrons, and dxy + dx²−y² − (dxz + dyz)/2 − dz² is +0.01, with z along the axis of Vzz. These counts move charge from anions to cations, so they compare only between sites with like neighbours, and to about 0.03 electron. A positive imbalance makes Vzz more positive, but uneven p orbitals, which aren't counted, often outweigh it.", "Where the asymmetry is near 1, Vzz's sign and axis say little.", "The remaining notes are on the crystal's structure and ground state.", "Learned potentials relaxed some other structures of this formula and put them higher, and DFT didn't calculate them, so one may still be lower.", "The magnetic order is undecided, since the lowest states are too close to rank with confidence.", "The gap depends on the order: in r²SCAN+U and on the same k-points, another state, with opposed spins and no net moment, has a gap that is 0.22 eV wider.", "The electrons with a U may settle in several states, and this is the lowest that a search found in this cell."]}, "run_times": {"this_property": ["r²SCAN+U single point with electric field gradients (15 atoms, 320 k-points, spin-polarised): 32 s on 16 vCPUs (AMD EPYC).", "r²SCAN+U single point (15 atoms, 320 k-points, spin-polarised): 47 s on 16 vCPUs (AMD EPYC).", "Together these used 21 vCPU-minutes."]}}